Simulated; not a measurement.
{"formula": "Cs2CrH4F10", "space_group": "P2_1/c", "property": "band gap and magnetic moments under pressure", "method": {"name": "r²SCAN+U (U = 1 eV on Cr), from cells of slightly less and more volume with the shape and atoms relaxed, at 0 K", "program": "dft", "known_error": "In our tests of r²SCAN on nine mostly stiff crystals without moments, the gap's dE/d ln V was on average 1.0 eV from the measured one and its dE/dP 7 meV per GPa, though a soft crystal's error per GPa can be many times that, and those tests say nothing of a magnet's slopes."}, "notes": ["The remaining notes are on the crystal's structure and ground state.", "In our tests on five chlorides and bromides, the gap in r²SCAN with a U was up to 1.5 eV too narrow. We have tested no fluoride, whose gap may be several eV too narrow.", "r²SCAN+U can choose the wrong magnetic order, or give one to a crystal that really has none."], "caution": "Some of these results are doubtful; see the notes after them.", "structure": {"cell": {"a": 7.648, "b": 6.957, "c": 10.368, "beta": 115.69}, "sites": [["Cs", "4e", 0.3632, 0.2193, 0.8347], ["Cr", "2a", 0, 0, 0], ["H", "4e", 0.1755, 0.6, 1.0022], ["H", "4e", 0.2221, 0.6996, 0.7661], ["F", "4e", 0.02, 0.7446, 0.4454], ["F", "4e", 0.047, 0.5876, 0.6834], ["F", "4e", 0.2564, 0.0314, 0.0605], ["F", "4e", 0.2779, 0.5072, 0.0378], ["F", "4e", 0.3436, 0.7335, 0.3195]], "relaxed_in": "r²SCAN+U (U = 1 eV on Cr)", "starting_structure": "a calculated one from the Materials Project"}, "values": {"gap_slope_with_pressure_meV_per_GPa": -9.3, "gap_slope_with_log_volume_eV": 0.16, "least_direct_gap_slope_with_log_volume_eV": 0.13, "log_moment_slope_with_log_volume": 0.01, "hydrostatic_bulk_modulus_GPa": 16.7}, "ground_state": {"method": "r²SCAN+U", "program": "dft", "energy_above_hull_meV_per_atom": 0, "band_gap_eV": 1.32, "magnetic_order": "ferromagnetic", "kind_of_order_is_decided_in_this_method": false}, "notes_on_the_results": {"notes": ["With 2% less and more volume (steps of 0.02 in ln V), and the shape and atoms relaxed, in the same magnetic order, the pressure changes by +0.36 and −0.31 GPa, which is a bulk modulus of 16.7 GPa. Each 1% of volume changes a by 0.17%, b by 0.54% and c by 0.38%, and the angles too.", "The r²SCAN+U gap changes by −3 meV when squeezed and by +3 meV when stretched, so dE/d ln V is 0.16 eV and dE/dP is −9.3 meV per GPa.", "The least direct gap changes by −3 meV when squeezed and by +2 meV when stretched, so its dE/d ln V is 0.13 eV and its dE/dP is −7.5 meV per GPa.", "The integral of the spin density's size, which is 0.13 μB per atom, changes by −0.02% when squeezed and by +0.02% when stretched, so d ln m/d ln V is 0.01. The net moment doesn't change.", "A slope of under 1 eV in the volume is within the method's error, so even its sign is unsure.", "The remaining notes are on the crystal's structure and ground state.", "The magnetic order is undecided, since the lowest states are too close to rank with confidence."]}, "run_times": {"this_property": ["r²SCAN+U relaxation in a fixed cell, 9 runs (34 atoms, 80 k-points, spin-polarised): from 40 s (2 steps) to 1.8 min (6 steps) on 16 vCPUs (AMD EPYC), summing to 10 min.", "r²SCAN+U single point with band energies, 3 runs (34 atoms, 80 k-points, spin-polarised): from 38 s to 45 s (both of those: bands at 44 k-points) on 16 vCPUs (AMD EPYC), summing to 2.0 min.", "Together these used 3.2 vCPU-hours."]}}